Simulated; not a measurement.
{"formula": "ZrPdP", "space_group": "Pnma", "property": "optical response and colour of a metal", "method": {"name": "r²SCAN", "program": "dft", "known_error": "In our tests on 21 metals, its reflectance near 633 nm missed the measured one by 4 percentage points in the median, but by 19 to 28 in copper, TiN and AuAl₂, and in an earlier test by 38 in VN."}, "notes": ["The spectrum is that of independent particles, without local fields or spin–orbit coupling. The free electrons' damping isn't calculated, but taken as 0.1 eV. The transitions between bands are smeared by 0.1 eV, and their lifetimes, which would smooth peaks and dips, are left out.", "A reflectance is a flat surface's at normal incidence, and the colour is that of its mirror reflection in daylight. They and ε are means over polarisations. The film is free-standing and has that mean ε, and the sunlight is AM1.5G. The sphere is far smaller than the wavelength, and a value for a range is a mean over photon energy.", "The lowest plasmon is taken as the first energy at which ε₁ rises through zero with an ε₂ under 2, or under 5 if that zero is sharp. The strongest peak of energy loss can lie far higher. Over 8 eV ε₁ often grazes zero, so the plasmon can be many eV wide, and another zero could have counted. Its energy hasn't been tested against measurement."], "values": {"unscreened_plasma_energy_of_free_electrons_eV": 2.62, "least_unscreened_plasma_energy_over_polarisations_eV": 2.29, "polarisation_of_plasmon_and_onset": "along a", "lowest_plasmon_eV": 18.71, "interband_onset_eV": null, "reflectance_percent": {"450 nm": 46, "550 nm": 48, "633 nm": 50, "650 nm": 49}, "permittivity_at_633_nm": {"ε1": 11, "ε2": 20}, "interband_ε2": {"0.5 eV": 51, "0.75 eV": 29, "1 eV": 19, "1.25 eV": 16, "1.5 eV": 18, "2 eV": 21, "3 eV": 16, "5 eV": 8.3}, "colour_CIELAB": {"L*": 75, "a*": 1, "b*": 3, "C*": 3}, "sunlight_absorbed_by_an_opaque_piece_percent": 50, "daylight_through_a_10_nm_film_percent": 23, "width_of_hyperbolic_range_eV": 0.0, "absorption_of_a_small_sphere_in_water_um2_per_um3": {"400 to 700 nm": 12, "700 to 1350 nm": 5.1}, "mean_interband_ε2_from_800_to_2500_nm": 24}, "structure": {"cell": {"a": 6.59, "b": 3.823, "c": 7.581}, "sites": [["Zr", "4c", 0.032, 0.25, 0.1782], ["Pd", "4c", 0.1526, 0.25, 0.5594], ["P", "4c", 0.26, 0.25, 0.8725]], "relaxed_in": "r²SCAN", "starting_structure": "a calculated one from the Alexandria database"}, "ground_state": {"method": "r²SCAN", "program": "dft", "energy_above_hull_meV_per_atom": 27, "magnetic_order": "none"}, "notes_on_the_results": {"notes": ["The free electrons' plasma energy is 2.62 eV (2.9 along a, 2.3 along b and 2.6 along c). The plasmon is given for light polarised along a, where the crystal conducts best. That polarisation's ε₁ first rises through zero at 0.89 eV, but with an ε₂ of 25 that is too damped to count as a plasmon. The lowest zero that is sharp, or has little loss, is the plasmon at 18.71 eV.", "Up to 8 eV, the mean ε₂ of the transitions between bands has a local peak of 22 at 2.1 eV. For light polarised along a, the ε₂ of the transitions between bands is already over 1 at 0.3 eV, the lowest energy that is looked at, so no onset is given. A clear window, in which it stays under 1 just above the plasmon, is looked for only where the plasmon lies under 5 eV.", "At 633 nm, depending on the polarisation, it reflects 50% along a, 48% along b and 51% along c, a contrast of 3 points.", "The absorption of a small sphere of it in water has no strong, clear peak between 0.5 and 5 eV, but rises to 55 μm² per μm³ by 5 eV. The sphere's plasmon needs ε₁ near −3.5 and a small ε₂.", "From 3.63 eV to 5.49 eV, ε₁ is negative for one polarisation and positive for another, and that is the widest of several such stretches. But to count as hyperbolic it has to be larger in size than ε₂ in both, and no such range is 0.05 eV wide. Within that stretch it comes nearest at 5.07 eV, where ε is −1.4 + 8.5i along a, 1.3 + 7.6i along b and −0.45 + 7.7i along c."]}, "run_times": {"this_property": ["r²SCAN single point with independent-particle optics (12 atoms, 320 k-points, 160-point k-mesh for the optics, 170 bands, k·p interpolation between the k-points): 2.3 min on 4 vCPUs (AMD EPYC)."]}}